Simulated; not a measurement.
{"formula": "Y2GaAl3", "space_group": "Pmm2", "property": "orbital make-up of the electronic states", "method": {"name": "r²SCAN, with Löwdin's projections of the states", "program": "our DFT code", "known_error": "In our tests on 61 crystals, our DFT code and VASP agreed within 0.05 eV on a centre and 1 point on a share nine times in ten, but another choice of orbitals often changes a share by 10 to 60% of itself, and typically moves a centre by 0.1 eV, or by 0.3 for an early metal's d and 0.7 for a metal's p."}, "notes": ["Our DFT code projects the states on free atoms' orbitals, made orthogonal by Löwdin's method, and our own script averages over energy, so counts and shares are approximate.", "A shell's centre is the mean energy of the middle 80% of its filled states, over all its element's atoms, and its marks are the means around their 10% and 90% points. Its count includes its share of the bonds, so a formally empty shell has one too.", "Energies are from the Fermi level, and states are counted down to −17 eV. A shell may have gaps between its marks, so its centre is a mean and needn't be a level. Weight in a distant band can pull a mark far out, and the centre too.", "Densities of states are of both spins, and are converged to about 5%, except beside narrow peaks and in dips. Those at the Fermi level are averaged over about 0.1 eV, so beside a steep edge they take in its tail.", "The rest of the states lies in shells that aren't named, such as most elements' outer s, or in no orbital, as between the atoms. Most metals' empty p shells aren't projected on, so their neighbours' counts and shares take in part of that weight.", "The d shell of Y is wide enough to take in part of the neighbours' states, so its weight in the filled states and at the Fermi level can be too high."], "values": {"filled_shells": {"Y 4d": {"electrons_per_atom": 2.3, "centre_eV": -2.1, "lower_mark_eV": -6.1, "upper_mark_eV": -0.3}, "Ga 4s": {"electrons_per_atom": 1.0, "centre_eV": -7.21, "lower_mark_eV": -8.8, "upper_mark_eV": -3.8}, "Ga 4p": {"electrons_per_atom": 2.3, "centre_eV": -2.89, "lower_mark_eV": -6.3, "upper_mark_eV": -0.9}, "Al 3p": {"electrons_per_atom": 2.2, "centre_eV": -2.88, "lower_mark_eV": -6.7, "upper_mark_eV": -0.8}}, "states_at_the_fermi_level_per_eV_per_atom": 0.38, "mean_states_per_eV_per_atom_in_ranges_from_the_fermi_level": {"−1.5 to 0 eV": 0.47, "−0.3 to 0 eV": 0.38, "0 to 0.3 eV": 0.37, "0 to 1.5 eV": 0.37}, "shares_at_the_fermi_level_percent": {"Y 4d": 57, "Al 3p": 26, "Ga 4p": 9, "Ga 4s": 1, "the rest": 7}, "states_at_the_fermi_level_per_eV_per_atom_of_its_element": {"Y 4d": 0.64, "Ga 4s": 0.02, "Ga 4p": 0.21, "Al 3p": 0.2}}, "structure": {"cell": {"a": 3.62, "b": 4.458, "c": 7.725}, "sites": [["Y", "1a", 0, 0, 0], ["Y", "1b", 0, 0.5, 0.4966], ["Ga", "1c", 0.5, 0, 0.3322], ["Al", "1c", 0.5, 0, 0.6628], ["Al", "1d", 0.5, 0.5, 0.1667], ["Al", "1d", 0.5, 0.5, 0.831]], "relaxed_in": "r²SCAN", "starting_structure": "a calculated one from the Alexandria database"}, "ground_state": {"method": "r²SCAN", "program": "our DFT code", "energy_above_hull_meV_per_atom": 35, "magnetic_order": "none"}, "notes_on_the_results": {"notes": ["Within 1.5 eV of the Fermi level the density of states, per eV and atom and averaged over about 0.1 eV, is highest (0.56) at the upper end of that range. Within 1.5 eV of the Fermi level it is lowest (0.28) at +0.60 eV."]}, "run_times": {"this_property": ["Our DFT code, r²SCAN single point with density of states (6 atoms, 400 k-points, 2,430-point k-mesh for the density of states): 20 s on 16 vCPUs (AMD EPYC)."]}}